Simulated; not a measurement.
{"formula": "ZnGeSb2", "space_group": "I-42d", "property": "Mössbauer parameters", "of": {"nucleus": "121Sb"}, "method": {"name": "r²SCAN+rVV10", "program": "dft", "known_error": "In our tests its isomer shifts missed 16 measured ones by 0.5 mm/s on average, and its quadrupole couplings missed 83 measured ones of various elements, three of them Sb's, by 10% in the median."}, "notes": ["The parameters are for atoms at rest. The coupling is eQVzz, for a tabulated quadrupole moment Q of −543 mb (Stone, IAEA, INDC(NDS)-0833, 2021).", "The isomer shift is against InSb, from the density at the nucleus by a straight line that is fitted to measured shifts. In our tests that line put InSb itself at +0.47 mm/s, and not at zero. How well it ranks similar crystals hasn't been tested.", "Spin–orbit coupling is left out, which can move the gradients at and beside Sb. In our tests it moved some heavy elements' by next to nothing, and Bi's in Bi₂Se₃ by over half.", "The remaining notes are on the crystal's structure and ground state.", "With spin–orbit coupling a gap in r²SCAN+rVV10 is usually too narrow, so it needn't be nearer the real one than the gap without."], "caution": "The crystal's structure or ground state is in some doubt; see the notes after the results.", "structure": {"cell": {"a": 6.092, "c": 12.095}, "sites": [["Zn", "4a", 0, 0, 0], ["Ge", "4b", 0, 0, 0.5], ["Sb", "8d", 0.2453, 0.25, 0.125]], "relaxed_in": "r²SCAN+rVV10", "starting_structure": "a calculated one, made by putting other elements into a structure from the Materials Project or the Crystallography Open Database and relaxing it with the learned potential PET-OMat"}, "values": {"sites": {"Sb": {"isomer_shift_mm_per_s": 0.16, "quadrupole_coupling_mm_per_s": 12.44, "Vzz_1e21_V_per_m2": -28.4, "asymmetry": 0.68, "Vzz_axis": "at 35° to its shortest bond (to Zn)"}}}, "ground_state": {"method": "r²SCAN+rVV10", "program": "dft", "energy_above_hull_meV_per_atom": 15, "magnetic_order": "none"}, "notes_on_the_results": {"notes": ["By Löwdin's projections, Sb's valence shell holds 1.68 s and 3.70 p electrons, of which the p orbital along the axis of Vzz holds 1.54 electrons, and the two across it 1.08 each on average. These counts move charge from anions to cations, so they compare only between sites with like neighbours, and to about 0.03 electron. They can explain a change of tens of percent in a gradient, but no smaller one. In a few test crystals an s electron was worth about −19 mm/s of shift, and a p electron +1.", "The remaining notes are on the crystal's structure and ground state.", "In r²SCAN+rVV10, a gap as narrow as this crystal's is often half the real one, or less."]}, "run_times": {"this_property": ["r²SCAN+rVV10 single point with electric field gradients (8 atoms, 200 k-points): 18 s on 4 vCPUs (AMD EPYC).", "r²SCAN+rVV10 single point (8 atoms, 200 k-points): 21 s on 4 vCPUs (AMD EPYC).", "Together these used 2.6 vCPU-minutes."]}}